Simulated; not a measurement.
{"formula": "AgCuPO4", "space_group": "P2_1/c", "property": "orbital make-up of the electronic states", "method": {"name": "r²SCAN, with Löwdin's projections of the states", "program": "our DFT code", "known_error": "In our tests on 61 crystals, our DFT code and VASP agreed within 0.05 eV on a centre and 1 point on a share nine times in ten, but another choice of orbitals often changes a share by 10 to 60% of itself, and typically moves a centre by 0.1 eV, or by 0.3 for an early metal's d and 0.7 for a metal's p."}, "notes": ["Our DFT code projects the states on free atoms' orbitals, made orthogonal by Löwdin's method, and our own script averages over energy, so counts and shares are approximate.", "A shell's centre is the mean energy of the middle 80% of its filled states, over all its element's atoms, and its marks are the means around their 10% and 90% points. Its count includes its share of the bonds, so a formally empty shell has one too.", "What a shell has below the lowest energy that is counted, as in the 2s bands of N, O and F, is left out, so its count can be short.", "Energies are from the valence-band top, and states are counted down to −12 eV. A shell may have gaps between its marks, so its centre is a mean and needn't be a level. Weight in a distant band can pull a mark far out, and the centre too.", "The shares of the highest filled and the lowest empty state are means over any states that are degenerate with them. Those within 0.3 eV can differ, since a flatter band nearby can outweigh that state.", "The rest of the states lies in shells that aren't named, such as most elements' outer s, or in no orbital, as between the atoms. Most metals' empty p shells aren't projected on, so their neighbours' counts and shares take in part of that weight.", "The remaining notes are on the crystal's structure and ground state.", "r²SCAN binds monovalent Cu in oxides too weakly against divalent Cu and the metal, by about 0.1 eV for each Cu atom in our test against measurement. So it makes Cu₂O unstable against CuO and Cu, though the real one is stable.", "r²SCAN can choose the wrong magnetic order, or give one to a crystal that really has none."], "caution": "The crystal's structure or ground state is in some doubt; see the notes after the results.", "structure": {"cell": {"a": 7.865, "b": 5.594, "c": 7.535, "beta": 98.68}, "sites": [["Ag", "4e", 0.0688, 0.1195, 0.3071], ["Cu", "4e", 0.4076, 0.1203, 0.6384], ["P", "4e", 0.2754, 0.6172, 0.4912], ["O", "4e", 0.1053, 0.7473, 0.4892], ["O", "4e", 0.2723, 0.0143, 0.8123], ["O", "4e", 0.3109, 0.0592, 0.1519], ["O", "4e", 0.4274, 0.6965, 0.0192]], "relaxed_in": "r²SCAN", "starting_structure": "a measured one from the Crystallography Open Database"}, "values": {"filled_shells": {"Ag 4d": {"electrons_per_atom": 9.9, "centre_eV": -1.43, "lower_mark_eV": -3.2, "upper_mark_eV": -0.4}, "Cu 3d": {"electrons_per_atom": 9.2, "centre_eV": -2.45, "lower_mark_eV": -5.1, "upper_mark_eV": -1.1}, "P 3p": {"electrons_per_atom": 1.1, "centre_eV": -6.22, "lower_mark_eV": -7.5, "upper_mark_eV": -2.7}, "O 2p": {"electrons_per_atom": 5.1, "centre_eV": -4.12, "lower_mark_eV": -7.6, "upper_mark_eV": -1.0}}, "shares_within_0.3_eV_of_the_valence_band_top_percent": {"Ag 4d": 58, "O 2p": 35, "Cu 3d": 3, "P 3p": 1, "the rest": 3}, "shares_within_0.3_eV_of_the_conduction_band_bottom_percent": {"Cu 3d": 65, "O 2p": 27, "Ag 4d": 1, "P 3p": 1, "the rest": 6}, "shares_of_the_highest_filled_state_percent": {"Ag 4d": 55, "O 2p": 37, "Cu 3d": 5, "P 3p": 1, "the rest": 3}, "shares_of_the_lowest_empty_state_percent": {"Cu 3d": 67, "O 2p": 24, "P 3p": 1, "Ag 4d": 1, "the rest": 7}}, "ground_state": {"method": "r²SCAN", "program": "our DFT code", "energy_above_hull_meV_per_atom": 3, "magnetic_order": "antiferromagnetic"}, "notes_on_the_results": {"notes": ["The remaining notes are on the crystal's structure and ground state.", "Without a U, the gap in r²SCAN of a compound with moments on an open d shell can be several times too narrow."]}, "run_times": {"this_property": ["Our DFT code, r²SCAN single point with density of states (28 atoms, 80 k-points, 560-point k-mesh for the density of states, spin-polarised): 5.0 min on 16 vCPUs (AMD EPYC)."]}}